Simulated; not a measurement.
{"formula": "Ni5Al", "space_group": "C2/m", "property": "Bader charges", "method": {"name": "r²SCAN, with Bader's analysis of the density", "program": "our DFT code", "known_error": "In our tests on over 100 crystals, our DFT code's and VASP's mean charges of an element differed by 0.01 e in the median, and by about 0.3 e at most, in perchlorates, where our DFT code's match a calculation with all the electrons."}, "notes": ["Sites are numbered by element in the order of the structure's list, and are given only where an element's atoms differ by 0.05 e or more.", "A Bader charge is not an oxidation state: in a salt it's usually smaller, and in an alloy it also counts how the atoms share the space.", "Our own script averages the atoms' charges, and gives any maximum of the density on a bond between two like atoms of a non-metal or metalloid to those atoms.", "Electrons between the atoms, as in an electride, count as an atom's unless the density has a maximum there.", "The remaining notes are on the crystal's structure and ground state.", "r²SCAN can give a metal moments that are too large, or that the real one lacks, and can choose the wrong order."], "caution": "The crystal's structure or ground state is in some doubt; see the notes after the results.", "values": {"mean_charges_e": {"Ni": -0.41, "Al": 2.06}, "charges_of_unlike_sites_e": {"Ni1": -0.36, "Ni2": -0.31, "Ni3": -0.54}, "mean_basin_volumes_Å3": {"Ni": 12.0, "Al": 4.9}}, "structure": {"cell": {"a": 7.809, "b": 3.522, "c": 4.957, "beta": 107.57}, "sites": [["Ni", "2a", 0, 0, 0], ["Ni", "4i", 0.3324, 0, 0.1626], ["Ni", "4i", 0.3336, 0, 0.67], ["Al", "2c", 0, 0, 0.5]], "relaxed_in": "r²SCAN", "starting_structure": "a calculated one from the Alexandria database"}, "ground_state": {"method": "r²SCAN", "program": "our DFT code", "energy_above_hull_meV_per_atom": 36, "magnetic_order": "ferromagnetic"}, "notes_on_the_results": {"notes": ["The remaining notes are on the crystal's structure and ground state.", "Another structure of this formula, one from Alexandria in space group Cmmm, lies 19 meV per atom below the crystal."]}, "run_times": {"this_property": ["Our DFT code, r²SCAN single point with Bader charges (6 atoms, 1,568 k-points, spin-polarised): 42 s on 16 vCPUs (AMD EPYC)."]}}